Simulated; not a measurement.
{"material": "Nb(110) on NbB(111) (CrB structure)", "family": "metal films on ceramics with which they would react", "design": {"metal": "Nb(110)", "substrate": "NbB(111)"}, "interface": "Nb(110) on NbB(111) (CrB structure)", "metal_structure": "bcc", "model": "A clean film on a clean face, at 0 K. It is strained to a common cell with at least six of its atoms to a layer, and never to a smaller one or a multiple of that, even where the two lattices match, so it usually meets the face at many different sites. The work of adhesion is the work to part them, or twice the metal's surface energy if that is less. The contact angle follows from it by the Young–Dupré equation.", "method": "r²SCAN+rVV10 with PAW at 450 eV, in the DFT code. The learned potential PET-MAD searched for the face's reconstruction and the film's placing, and DFT relaxed the lowest that it found, with the ceramic's lower half held and the film's outer layers rigid. There is no dipole correction. Each material's crystal and surface energy, and an insulator's band edges, were calculated once beforehand, and aren't among this design's timed runs.", "check_against_measurements": {"summary": "This method failed its check. On 45 pairs that would react, changes in the work of adhesion were 1.3 J/m² from those of liquid drops, mostly read at second hand, where 0.45 was allowed and predicting none gives 0.94. Under half of the large changes had the right sign. The drops' works were divided by 0.78, for temperature. A real drop lies on the products of its reaction, while this film lies on the unreacted crystal. The angle was not scored, and the height and any barrier are unchecked.", "properties": {}}, "work_of_adhesion_J_per_m2": 4.61, "work_to_part_J_per_m2": 4.61, "work_to_part_before_sides_relax_J_per_m2": 5.32, "work_to_part_by_PET_MAD_J_per_m2": 4.23, "given_back_as_sides_relax_J_per_m2": {"film": 0.51, "ceramic": 0.2}, "contact_angle_degrees": 31, "metal_surface_energy_J_per_m2": 2.48, "ceramic_surface_energy_mean_of_both_faces_J_per_m2": 3.44, "first_layer_above_highest_ceramic_atom_angstrom": 1.87, "first_layer_to_nearest_ceramic_atom": {"Nb–B": {"least_angstrom": 2.34, "mean_angstrom": 2.52, "film_atoms": 8, "film_atoms_near_the_least": 7, "near_means_within_angstrom": 0.35}, "Nb–Nb": {"least_angstrom": 2.56, "mean_angstrom": 2.85, "film_atoms": 8, "film_atoms_near_the_least": 5, "near_means_within_angstrom": 0.35}}, "in_the_top_angstrom_of_a_cell_of_the_bare_face": "2 B and 2 Nb", "area_angstrom2": 61.8, "film_principal_strains": [0.0395, -0.0324], "angle_as_laid_between_film_shortest_in_plane_bond_and_face_shortest_repeat_degrees": 52.4, "k_mesh": [5, 3, 1], "crystals": ["NbB is indexed in Cmcm, with a = 3.293 Å, b = 8.729 Å, c = 3.163 Å, as DFT relaxed it. It started from the Crystallography Open Database's entry 1511254, which PET-MAD relaxed first."], "structure_relaxed_by_PET_MAD": {"cell_angstrom": [[-3.503, 4.416, 0.0], [-6.99, -8.831, 0.0], [0.0, 0.0, 27.453]], "elements": ["B", "B", "B", "Nb", "Nb", "Nb", "Nb", "Nb", "Nb", "B", "B", "B", "B", "B", "B", "Nb", "Nb", "Nb", "Nb", "Nb", "Nb", "B", "B", "B", "B", "B", "B", "Nb", "Nb", "Nb", "Nb", "Nb", "Nb", "B", "B", "B", "B", "B", "B", "Nb", "Nb", "Nb", "Nb", "Nb", "Nb", "B", "B", "B", "Nb", "Nb", "Nb", "Nb", "Nb", "Nb", "Nb", "Nb", "Nb", "Nb", "Nb", "Nb", "Nb", "Nb", "Nb", "Nb", "Nb", "Nb", "Nb", "Nb", "Nb", "Nb", "Nb", "Nb", "Nb", "Nb", "Nb", "Nb", "Nb", "Nb", "Nb", "Nb"], "positions_angstrom": [[-5.752, -4.894, 5.5], [-3.428, 3.938, 5.5], [-4.59, -0.478, 5.5], [-5.82, -2.523, 5.596], [-6.982, -6.939, 5.596], [-4.657, 1.892, 5.596], [-8.124, -4.263, 6.088], [-2.296, 0.152, 6.088], [-3.458, -4.263, 6.088], [-8.265, -1.874, 6.096], [-2.438, 2.542, 6.096], [-3.6, -1.874, 6.096], [-5.732, -7.179, 7.583], [-3.408, 1.652, 7.583], [-4.57, -2.763, 7.583], [-5.852, -4.783, 7.799], [-3.527, 4.048, 7.799], [-4.69, -0.367, 7.799], [-6.98, -2.128, 8.24], [-8.142, -6.543, 8.24], [-2.315, -2.128, 8.24], [-8.271, -4.148, 8.431], [-2.444, 0.267, 8.431], [-3.606, -4.148, 8.431], [-4.568, -5.046, 9.85], [-9.211, -5.049, 9.819], [-3.403, -0.628, 9.81], [-5.831, -7.078, 10.022], [-3.521, 1.764, 10.006], [-4.696, -2.644, 10.023], [-6.968, -4.408, 10.488], [-1.139, -0.001, 10.424], [-5.841, 0.018, 10.492], [-7.122, -2.01, 10.672], [-8.258, -6.44, 10.627], [-2.463, -2.009, 10.632], [-8.034, -2.945, 12.109], [-2.202, 1.489, 12.04], [-3.407, -2.856, 12.091], [-4.735, -4.925, 12.299], [-9.301, -4.984, 12.238], [-3.516, -0.492, 12.204], [-5.825, -2.188, 12.637], [-6.953, -6.808, 12.564], [-4.627, 2.116, 12.547], [-6.982, -4.294, 12.916], [-1.259, 0.115, 12.741], [-6.005, 0.228, 12.942], [-10.204, -1.503, 14.969], [-11.954, 0.698, 14.746], [-12.785, -2.904, 14.509], [-11.023, -5.049, 14.836], [-13.611, -6.665, 14.628], [-15.19, -4.31, 14.892], [-16.173, -7.618, 15.034], [-14.256, -9.674, 14.961], [-9.664, -0.228, 17.284], [-7.934, -2.451, 17.292], [-12.36, -1.317, 17.183], [-10.579, -3.514, 17.202], [-13.119, -4.669, 17.162], [-11.367, -6.87, 17.208], [-15.712, -5.797, 17.3], [-13.927, -7.978, 17.267], [-10.083, -1.9, 19.622], [-11.834, 0.308, 19.622], [-12.706, -3.004, 19.622], [-10.955, -5.211, 19.622], [-13.578, -6.315, 19.622], [-15.329, -4.108, 19.622], [-16.201, -7.419, 19.622], [-14.45, -9.627, 19.622], [-9.647, -0.244, 21.953], [-7.896, -2.452, 21.953], [-12.27, -1.348, 21.953], [-10.519, -3.556, 21.953], [-13.142, -4.659, 21.953], [-11.391, -6.867, 21.953], [-15.765, -5.763, 21.953], [-14.014, -7.971, 21.953]]}, "structure_relaxed_by_DFT": {"cell_angstrom": [[-3.503, 4.416, 0.0], [-6.99, -8.831, 0.0], [0.0, 0.0, 27.453]], "elements": ["B", "B", "B", "Nb", "Nb", "Nb", "Nb", "Nb", "Nb", "B", "B", "B", "B", "B", "B", "Nb", "Nb", "Nb", "Nb", "Nb", "Nb", "B", "B", "B", "B", "B", "B", "Nb", "Nb", "Nb", "Nb", "Nb", "Nb", "B", "B", "B", "B", "B", "B", "Nb", "Nb", "Nb", "Nb", "Nb", "Nb", "B", "B", "B", "Nb", "Nb", "Nb", "Nb", "Nb", "Nb", "Nb", "Nb", "Nb", "Nb", "Nb", "Nb", "Nb", "Nb", "Nb", "Nb", "Nb", "Nb", "Nb", "Nb", "Nb", "Nb", "Nb", "Nb", "Nb", "Nb", "Nb", "Nb", "Nb", "Nb", "Nb", "Nb"], "positions_angstrom": [[-5.752, -4.894, 5.5], [-3.428, 3.938, 5.5], [-4.59, -0.478, 5.5], [-5.82, -2.523, 5.596], [-6.982, -6.939, 5.596], [-4.657, 1.892, 5.596], [-8.124, -4.263, 6.088], [-2.296, 0.152, 6.088], [-3.458, -4.263, 6.088], [-8.265, -1.874, 6.096], [-2.438, 2.542, 6.096], [-3.6, -1.874, 6.096], [-5.732, -7.179, 7.583], [-3.408, 1.652, 7.583], [-4.57, -2.763, 7.583], [-5.852, -4.783, 7.799], [-3.527, 4.048, 7.799], [-4.69, -0.367, 7.799], [-6.98, -2.128, 8.24], [-8.142, -6.543, 8.24], [-2.315, -2.128, 8.24], [-8.271, -4.148, 8.431], [-2.444, 0.267, 8.431], [-3.606, -4.148, 8.431], [-4.572, -5.037, 9.839], [-9.218, -5.04, 9.808], [-3.402, -0.618, 9.807], [-5.845, -7.076, 10.004], [-3.528, 1.769, 9.99], [-4.7, -2.636, 10.01], [-6.98, -4.391, 10.464], [-1.149, 0.009, 10.409], [-5.852, 0.036, 10.477], [-7.134, -1.988, 10.664], [-8.271, -6.42, 10.611], [-2.467, -1.99, 10.631], [-8.04, -2.928, 12.079], [-2.216, 1.51, 12.01], [-3.412, -2.838, 12.075], [-4.741, -4.92, 12.283], [-9.307, -4.968, 12.224], [-3.518, -0.477, 12.203], [-5.825, -2.176, 12.629], [-6.956, -6.779, 12.547], [-4.627, 2.148, 12.546], [-6.999, -4.283, 12.882], [-1.268, 0.128, 12.714], [-6.01, 0.256, 12.92], [-10.328, -1.387, 14.914], [-12.0, 0.88, 14.634], [-12.808, -2.879, 14.477], [-11.008, -4.999, 14.808], [-13.619, -6.588, 14.644], [-15.184, -4.244, 14.867], [-16.106, -7.604, 15.02], [-14.208, -9.663, 14.926], [-9.674, -0.163, 17.222], [-7.96, -2.401, 17.206], [-12.384, -1.234, 17.138], [-10.602, -3.453, 17.132], [-13.124, -4.617, 17.117], [-11.363, -6.81, 17.167], [-15.706, -5.737, 17.234], [-13.931, -7.918, 17.214], [-10.095, -1.84, 19.514], [-11.846, 0.367, 19.514], [-12.718, -2.944, 19.514], [-10.966, -5.152, 19.514], [-13.59, -6.256, 19.514], [-15.341, -4.048, 19.514], [-16.213, -7.36, 19.514], [-14.461, -9.568, 19.514], [-9.659, -0.184, 21.844], [-7.908, -2.392, 21.844], [-12.282, -1.288, 21.844], [-10.531, -3.496, 21.844], [-13.154, -4.6, 21.844], [-11.402, -6.808, 21.844], [-15.777, -5.704, 21.844], [-14.025, -7.912, 21.844]]}, "notes_on_the_results": {"warnings": ["By PET-MAD's energies of known phases, these two would react, by 0.04 eV an atom. This is their contact before any new phase has grown."]}, "run_times": ["search of a film's placings with PET-MAD (80 atoms): 65 s on 16 vCPUs (AMD EPYC).", "r²SCAN+rVV10 relaxation of a slab, 5 runs (32 to 80 atoms): 32 to 397 s each on 16 vCPUs (AMD EPYC)."]}